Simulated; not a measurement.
{"formula": "Pb2ZrF8", "space_group": "Pnma", "property": "band gap", "method": {"name": "HSE06, without phonons or spin–orbit coupling, but for the values that name the coupling", "program": "dft", "known_error": "In our tests on ten halides of Tl or Pb, HSE06 without spin–orbit coupling missed the measured gap by 0.3 eV on average, either way."}, "notes": ["HSE06's band edges were sought on its k-mesh, at points where the ground state's bands lie at or near their edges, and where its own levels pointed to a narrower gap. So a place that symmetry doesn't fix is usually taken from those bands, and is only rough.", "The change that spin–orbit coupling makes to the gap is from HSE06 made self-consistent with it.", "HSE06's band edges weren't searched for again with the coupling, so its gap with that may really be narrower.", "In our tests on five halides of Tl or Pb, HSE06's gap with the coupling was 0.4 to 1.0 eV narrower than the measured one.", "Coordinates of k are in the reciprocal axes of the conventional cell."], "caution": "The crystal's structure or ground state is in some doubt; see the notes after the results.", "values": {"band_gap_eV": 6.99, "gap_type": "direct", "valence_top_at": "near k = (0.42, 0.43, 0)", "conduction_bottom_at": "near k = (0.42, 0.43, 0)", "least_direct_gap_eV": 6.99, "band_gap_with_spin_orbit_eV": 6.36, "least_direct_gap_with_spin_orbit_eV": 6.36}, "structure": {"cell": {"a": 9.584, "b": 5.474, "c": 11.628}, "sites": [["Pb", "4c", 0.0313, 0.25, 0.1673], ["Pb", "4c", 0.151, 0.25, 0.5601], ["Zr", "4c", 0.2587, 0.25, 0.8598], ["F", "4c", 0.3517, 0.25, 0.0262], ["F", "4c", 0.3566, 0.25, 0.6862], ["F", "8d", 0.093, 0.0183, 0.3597], ["F", "8d", 0.1421, 0.0038, 0.9622], ["F", "8d", 0.1476, 0.0093, 0.7512]], "relaxed_in": "r²SCAN", "starting_structure": "a calculated one from the Materials Project"}, "ground_state": {"method": "r²SCAN", "program": "dft", "energy_above_hull_meV_per_atom": 4, "band_gap_eV": 6.0, "band_gap_with_spin_orbit_eV": 5.4, "magnetic_order": "none"}, "notes_on_the_results": {"notes": ["The valence bands are as high at a point near k = (0.05, 0.4, 0.03), to within 0.01 eV.", "The remaining notes are on the crystal's structure and ground state.", "The ground state's band edges weren't searched for again with spin–orbit coupling, so its gap with that may be too wide."]}, "run_times": {"this_property": ["HSE06 single point with band energies, 2 runs (44 atoms): 48 s (12 k-points, bands at 3 k-points) and 69 s (8 k-points, bands at 8 k-points) on 16 vCPUs (AMD EPYC).", "HSE06+SOC single point with band energies (44 atoms, 12 k-points, bands at 3 k-points): 4.4 min on 32 vCPUs (AMD EPYC).", "Together these used 2.9 vCPU-hours."]}}